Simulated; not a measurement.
{"formula": "CsKU2O7", "space_group": "P4/mmm", "property": "effective masses", "method": {"name": "r²SCAN without spin–orbit coupling or phonons, as the bare bands' conductivity masses, averaged over each edge's carriers at 300 K", "program": "The DFT code and BoltzTraP2 26.3.1"}, "notes": ["A carrier's mass is the harmonic mean over directions.", "The distance to the next band is the least at one k-point, among the states within 0.1 eV of the edge.", "A density-of-states mass gives the effective density of states at 300 K, and can lie under the conductivity mass where a band isn't parabolic.", "Values are capped at 50 mₑ. A heavier mass is only rough, and the interpolation's noise can make it far too light.", "In reality an actinide's 5f bands are much changed by spin–orbit coupling and by correlation, which are left out, so the figures for any edge that is made of them are only a rough guide.", "The remaining notes are on the crystal's structure and ground state.", "Where empty 5f levels set the gap, that in r²SCAN can be far narrower than a hybrid functional's, and we haven't tested it against measurement.", "With spin–orbit coupling a gap in r²SCAN is usually too narrow, so it needn't be nearer the real one than the gap without."], "caution": "Some of these results are doubtful; see the notes after them.", "values": {"electron_mass_mₑ": 39, "electron_masses_by_direction_mₑ": {"in the ab plane": 31, "along c": "over 50"}, "electron_density_of_states_mass_mₑ": 16, "effective_density_of_conduction_states_at_300_K_per_cm3": 1.6e+21, "conduction_bottom_at": "M", "distance_to_the_next_conduction_band_eV": 0.0, "hole_mass_mₑ": 1.3, "hole_masses_by_direction_mₑ": {"in the ab plane": 1.9, "along c": 0.76}, "hole_density_of_states_mass_mₑ": 1.4, "effective_density_of_valence_states_at_300_K_per_cm3": 4.2e+19, "valence_top_at": "Γ", "distance_to_the_next_valence_band_eV": 0.24}, "structure": {"cell": {"a": 4.259, "c": 10.942}, "sites": [["Cs", "1a", 0, 0, 0], ["K", "1b", 0, 0, 0.5], ["U", "2h", 0.5, 0.5, 0.3056], ["O", "1d", 0.5, 0.5, 0.5], ["O", "2h", 0.5, 0.5, 0.1343], ["O", "4i", 0, 0.5, 0.3174]], "relaxed_in": "r²SCAN", "starting_structure": "a calculated one from the Alexandria database"}, "ground_state": {"method": "r²SCAN", "program": "dft", "energy_above_hull_meV_per_atom": 34, "magnetic_order": "none"}, "notes_on_the_results": {"notes": ["Electrons, whose edge lies at M: 31.0 mₑ in the ab plane and 84 along c, with a harmonic mean of 39.3. Their density-of-states mass, with all bands and valleys, is 16.2 mₑ. At the edge's own wavevector, the next band lies 0.06 eV higher. Among the states within 0.1 eV of the edge, that vertical distance falls to zero."], "on_the_method": {"known_error": "We have no test on bands as narrow as its electrons', whose masses depend strongly on the functional, and whose real carriers often hop as small polarons."}}, "run_times": {"this_property": ["r²SCAN single point with band energies, 2 runs (11 atoms, 64 k-points): 13 s (bands at 40 k-points) and 19 s (bands at 59 k-points) on 4 vCPUs (Intel Xeon).", "r²SCAN single point with band energies, 3 runs (11 atoms, 64 k-points): from 12 s (bands at 122 k-points) to 13 s (bands at 320 k-points) on 16 vCPUs (Intel Xeon), summing to 38 s.", "BoltzTraP2, band interpolation and Boltzmann transport (11 atoms, 13 bands, 181 irreducible k-points): 5 s on 4 vCPUs (AMD EPYC).", "Together these used 13 vCPU-minutes."]}}